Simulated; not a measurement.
{"formula": "Ba2Cu3Ge5", "space_group": "Ibam", "property": "plasma frequency and Fermi velocity", "method": {"name": "r²SCAN", "program": "The DFT code and BoltzTraP2 26.3.1", "known_error": "In our tests on 28 metals, its plasma frequencies missed the measured ones by 13% in the median and were mostly too high, most of all in the magnets Fe and FeSn, at 1.7 and 2.6 times the measured."}, "notes": ["BoltzTraP2 interpolated the bands from 1718 irreducible k-points. The sums over the Fermi surface are at 300 K, without spin–orbit coupling. The plasma frequency is Drude's, unscreened. All electrons are taken to have one mean free path λ, which isn't calculated. Correlations that make electrons heavier are left out."], "values": {"plasma_frequency_eV": 3.46, "rms_fermi_velocity_1e5_m_per_s": 5.45, "resistivity_times_mean_free_path_1e-16_ohm_m2": 24.5, "lowest_plasma_frequency_eV": 2.71, "highest_plasma_frequency_eV": 3.93, "resistivity_times_mean_free_path_along_best_axis_1e-16_ohm_m2": 18.6, "resistivity_times_mean_free_path_along_worst_axis_1e-16_ohm_m2": 42.9}, "structure": {"cell": {"a": 10.431, "b": 12.573, "c": 6.232}, "sites": [["Ba", "8j", 0.2473, 0.375, 0], ["Cu", "4a", 0, 0, 0.25], ["Cu", "8j", 0.1186, 0.6281, 0], ["Ge", "4b", 0.5, 0, 0.25], ["Ge", "8g", 0, 0.2475, 0.25], ["Ge", "8j", 0.1319, 0.1187, 0]], "relaxed_in": "r²SCAN", "starting_structure": "a calculated one from the Alexandria database"}, "ground_state": {"method": "r²SCAN", "program": "dft", "energy_above_hull_meV_per_atom": 51, "magnetic_order": "none"}, "notes_on_the_results": {"notes": ["The plasma frequency is 3.93 eV along c, 3.61 along b and 2.71 along a, with a root mean square of 3.46. On their own k-mesh, these sums have 0.31 states per eV and atom at the Fermi level.", "The resistivity times λ is 18.6 × 10⁻¹⁶ Ω m² along c, 22.0 along b and 42.9 along a, with a harmonic mean of 24.5."]}, "run_times": {"this_property": ["r²SCAN single point with band energies, 11 runs (20 atoms, 144 k-points): from 14 s (bands at 38 k-points) to 3.6 min (bands at 320 k-points) on 16 vCPUs, summing to 19 min.", "BoltzTraP2, band interpolation and Boltzmann transport, 5 runs (20 atoms, 6 bands): from 5 s (38 irreducible k-points) to 26 s (1,718 irreducible k-points) on 4 vCPUs (AMD EPYC), summing to 51 s.", "Together these used 5.2 vCPU-hours."]}}